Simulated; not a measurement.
{"formula": "LiTaO3", "space_group": "R3c", "property": "a dopant's or impurity's charge states, levels and formation energy", "of": {"defect": "Cd on Li's site"}, "series": ["Guests on Li's site in LiTaO3 (R3c)", "Cd on Li's site in different crystals"], "results": {"r²SCAN": {"method": {"name": "r²SCAN supercell at one k-point, searched from several starting structures in PBEsol, corrected for its size, and set against HSE06's band edges", "program": "VASP 6.6.1 for the supercells and the alignment of the band edges, and our DFT code for the host's permittivities, gap in HSE06 and competing phases, with our own scripts for the search, the relaxations and the size correction", "known_error": "As it's run here, 16 levels of single donors were 0.12 eV from measured ones on average, or 39% of their mean depth. It gave no value for 4 more, which may be the harder ones. The tests of the method as it's run here weren't blind: the calculation, and our rules for which values count, were refined after results on those cases had been seen, though nothing was fitted to them. With earlier builds and no larger supercell, a blind test missed our pass mark on 20 donors, whose depths were 0.15 eV from measured ones on average (75% of the mean depth). Formation energies were checked only for 8 interstitial 3d metals in Si, and were 0.43 eV (16%) from measured ones on average, and mostly too low.", "formation_energies": "They are VASP's, all lowered by 0.16 eV, which is our DFT code's difference from it on single points at a charge of +1, each with its own elements. That is because VASP's PAW files here are lighter."}, "values": {"host_band_gap_in_HSE06_eV": 5.44, "stable_charges": [1, 0], "further_charges_may_be_stable": true, "transition_levels": [{"charges": "+1/0", "above_valence_band_eV": null, "below_conduction_band_eV": null}], "formation_energy_with_fermi_level_at_valence_band_top_eV": {"+1": -3.02, "0": null}, "formation_energy_with_fermi_level_in_mid_gap_eV": -0.3, "growth_for_these_energies": {"favours_the_defect": "most", "chemical_potentials_from_elements_at_0_K_eV": {"Cd": 0.0, "Li": -2.36}, "in_equilibrium_with": ["elemental Cd", "solid CdTa₂O₆ from the Materials Project"]}, "unpaired_electrons": {"+1": 0, "0": 1}}, "bader_charges": {"method": "Bader's partition of r²SCAN's density in our DFT code, on VASP's structures and spins, in units of e. They are usually much smaller than formal charges.", "by_the_cell's_charge": {"+1": {"guest": 1.34, "atom_that_it_replaces": 0.91, "nearest_neighbours": [{"element": "O", "count": 6, "mean_charge": -1.3, "in_the_perfect_crystal": -1.32}]}}}, "second_code": {"method": "Our DFT code repeated the stable states in r²SCAN as single points on VASP's structures and spins, with its own PAW files and its own energies of the elements. It then searched each for a lower electronic state, with the spin free and the atoms held. The structures, the band edges, any change in a larger supercell and any hydrogen-like estimate are taken from the first calculation, so those aren't checked. For a localised carrier only the closed shell at its structure was repeated, since its energy is taken from that.", "formation_energy_from_the_elements_in_mid_gap": {"VASP_eV": 2.22, "dft_eV": 2.06, "difference_as_percent": -7.2}, "search_by_charge": {"+1": "It found no state more than 0.05 eV lower."}}}, "HSE06": {"method": {"name": "HSE06 supercell at one k-point, with the atoms relaxed from where r²SCAN left them after a search in PBEsol, and corrected for its size", "program": "Our DFT code, after the semilocal runs in VASP 6.6.1, with our own scripts for the search, the relaxations and the size correction", "known_error": "As it's run here, 19 levels of single donors were 0.10 eV from measured ones on average, or 32% of their mean depth. It gave no value for 1 more, which may be the harder ones. The tests of the method as it's run here weren't blind: the calculation, and our rules for which values count, were refined after results on those cases had been seen, though nothing was fitted to them. With an earlier build of VASP, no larger supercell and the atoms held, a blind test missed our pass mark on 20 donors, whose depths were 0.13 eV from measured ones on average (59% of the mean depth)."}, "values": {"host_band_gap_eV": 5.43, "stable_charges": [1, 0], "further_charges_may_be_stable": true, "transition_levels": [{"charges": "+1/0", "rests_on": "a hydrogen-like model with r²SCAN's band mass", "above_valence_band_eV": 5.41, "below_conduction_band_eV": 0.02, "kind": "shallow donor"}]}}, "DD-RSH-CAM": {"method": {"name": "DD-RSH-CAM supercell at one k-point, with the atoms relaxed from where r²SCAN left them after a search in PBEsol, and corrected for its size", "program": "Our DFT code, after the semilocal runs in VASP 6.6.1, with our own scripts for the search, the relaxations and the size correction", "known_error": "As it's run here, 20 levels of single donors were 0.15 eV from measured ones on average, or 50% of their mean depth, and mostly too deep. The tests of the method as it's run here weren't blind: the calculation, and our rules for which values count, were refined after results on those cases had been seen, though nothing was fitted to them. With an earlier build of VASP, no larger supercell and the atoms held, a blind test missed our pass mark on 17 donors, whose depths were 0.19 eV from measured ones on average (79% of the mean depth)."}, "values": {"host_band_gap_eV": 6.54, "stable_charges": [1, 0], "further_charges_may_be_stable": true, "transition_levels": [{"charges": "+1/0", "above_valence_band_eV": 6.23, "below_conduction_band_eV": 0.31}]}}}, "formation_energy_from_the_elements_in_mid_gap": {"about": "The guest comes from its element at 0 K, and any atom that it replaces returns to its own, so no compound limits their chemical potentials. The Fermi level is in the middle of HSE06's gap, and each method has its own lowest charge there. The elements have r²SCAN's structures and magnetic orders in each method, but for weak moments and moves worth under 0.05 eV, and any change that r²SCAN found in a larger supercell is added in each. Unless it's noted otherwise, the r²SCAN and rev-vdW-DF2 values are VASP's, shifted by our DFT code's difference from it on single points in r²SCAN. The HSE06 value comes from the same code and supercells as its levels, with no dispersion forces. The rev-vdW-DF2 value comes from single points in VASP on r²SCAN's structures and spins, at each charge within 0.5 eV of the lowest in r²SCAN. HSE06's and rev-vdW-DF2's formation energies haven't been checked against measurements.", "r²SCAN": {"program": "VASP, shifted towards our DFT code", "charge": 1, "energy_eV": 2.06}, "HSE06": {"program": "our DFT code", "charge": 1, "energy_eV": 2.15, "by_charge_with_fermi_level_at_valence_band_top_eV": {"+1": -0.56}}, "rev-vdW-DF2": {"program": "VASP, shifted towards our DFT code", "charge": 1, "energy_eV": 2.34}, "agreement": {"on_the_sign": "they agree", "spread_eV": 0.28, "spread_as_percent_of_the_mean_size": 13}}, "explaining_quantities": {"about": "These are for the first supercell, and the charges that came out stable, except those whose energy is only an estimate. Each functional relaxes from the last one's structure, and stops once it's predicted to gain under 8 meV more (16 in r²SCAN, after its first step), so distances may be a few hundredths of an Å off its own minimum, or still the last one's. One k-point can split bonds that should be equal, by as much as 6% for a soft centre in a narrow gap, and so a splitting of that size doesn't show a real distortion. A guest's move off its site may be false too. Orbitals are Kohn–Sham ones at the supercell's one k-point, which misses the band edges, and count from that functional's own valence-band top with no correction for the cell's charge, so they aren't transition levels. The nearest atoms needn't all be bonded.", "host_band_edges_on_r²SCAN's_structure_with_the_mean_potentials_aligned": {"r²SCAN": {"valence_band_top_eV": 0.0, "conduction_band_bottom_eV": 4.33}, "HSE06": {"valence_band_top_eV": -0.72, "conduction_band_bottom_eV": 4.71}}, "host_static_permittivity_in_r²SCAN_principal_values": [34.2, 39.5, 39.5], "r²SCAN": {"moments_and_shares": "within VASP's atomic spheres", "nearest_atoms_of_the_replaced_atom_Å": {"O": [2.03, 2.03, 2.03, 2.27, 2.28, 2.28]}, "by_charge": {"+1": {"nearest_atoms_Å": {"O": [2.15, 2.15, 2.15, 2.46, 2.47, 2.47]}, "guest_off_its_site_Å": 0.26, "largest_move_of_a_host_atom_Å": 0.19, "the_cell's_moment_μB": 0, "highest_filled_orbital": {"eV": 0.07, "percent_on_the_guest": 6}, "lowest_empty_orbital": {"eV": 4.48, "percent_on_the_guest": 0}}, "0": {"is_settled": false, "nearest_atoms_Å": {"O": [2.14, 2.15, 2.17, 2.43, 2.44, 2.47]}, "guest_off_its_site_Å": 0.2, "largest_move_of_a_host_atom_Å": 0.2, "percent_of_the_trapped_carrier_on_the_guest": 0}}}, "HSE06": {"moments_and_shares": "Hirshfeld's and Voronoi's, in our DFT code", "nearest_atoms_of_the_replaced_atom_Å": {"O": [2.04, 2.04, 2.05, 2.28, 2.28, 2.29]}, "by_charge": {"+1": {"nearest_atoms_Å": {"O": [2.13, 2.14, 2.14, 2.45, 2.46, 2.47]}, "guest_off_its_site_Å": 0.25, "largest_move_of_a_host_atom_Å": 0.16, "the_cell's_moment_μB": 0, "highest_filled_orbital": {"eV": 0.05, "percent_on_the_guest": 4}, "lowest_empty_orbital": {"eV": 5.62, "percent_on_the_guest": 0}}}}, "DD-RSH-CAM": {"moments_and_shares": "Hirshfeld's and Voronoi's, in our DFT code", "nearest_atoms_of_the_replaced_atom_Å": {"O": [2.06, 2.06, 2.06, 2.28, 2.29, 2.3]}, "by_charge": {"+1": {"nearest_atoms_Å": {"O": [2.15, 2.16, 2.16, 2.45, 2.46, 2.46]}, "guest_off_its_site_Å": 0.24, "largest_move_of_a_host_atom_Å": 0.16, "the_cell's_moment_μB": 0, "highest_filled_orbital": {"eV": 0.02, "percent_on_the_guest": 3}, "lowest_empty_orbital": {"eV": 6.75, "percent_on_the_guest": 0}}, "0": {"nearest_atoms_Å": {"O": [2.15, 2.16, 2.16, 2.44, 2.44, 2.47]}, "guest_off_its_site_Å": 0.21, "largest_move_of_a_host_atom_Å": 0.16, "the_cell's_moment_μB": 1, "moment_on_the_guest_μB": 0.01, "highest_filled_orbital": {"eV": 5.25, "percent_on_the_guest": 0}, "lowest_empty_orbital": {"eV": 6.72, "percent_on_the_guest": 0}}}}}, "structure": {"host": {"relaxed_in": "r²SCAN", "relaxed_by": "our DFT code", "cell": {"a": 5.137, "c": 13.801}, "sites": [["Li", "6a", 0, 0, 0], ["Ta", "6a", 0, 0, 0.2171], ["O", "18b", 0.0471, 0.3436, 0.286]], "starting_structure": "a measured one from the Crystallography Open Database"}, "defect_in_r²SCAN": {"supercell_vectors_Å": [[5.137, -8.898, 0.0], [-5.137, -8.898, 0.0], [-5.137, -2.966, -9.201]], "the_16_nearest_atoms_from_the_guest_by_charge_Å": {"+1": [["O", -0.99, -1.85, -0.44], ["O", -1.11, 1.79, -0.45], ["O", 2.1, 0.07, -0.45], ["O", 0.61, -1.46, 1.88], ["O", 0.96, 1.27, 1.89], ["O", -1.58, 0.21, 1.89], ["O", 0.99, -1.3, -2.64], ["O", -1.63, -0.21, -2.64], ["O", 0.63, 1.52, -2.65], ["Ta", 2.64, 1.52, 0.96], ["Ta", -0.01, -3.06, 0.96], ["Ta", -2.65, 1.53, 0.96], ["O", -3.19, 0.04, -0.38], ["O", 1.57, -2.79, -0.37], ["O", 1.62, 2.76, -0.37], ["Ta", 0.0, -0.01, 3.25]], "0, not settled": [["O", -0.96, -1.85, -0.49], ["O", -1.08, 1.79, -0.51], ["O", 2.11, 0.06, -0.5], ["O", 0.99, 1.26, 1.82], ["O", 0.67, -1.5, 1.8], ["O", -1.6, 0.24, 1.86], ["O", -1.59, -0.19, -2.7], ["Ta", 0.02, -0.05, 3.16], ["O", 0.67, 1.51, -2.7], ["O", 1.02, -1.32, -2.7], ["Ta", -2.64, 1.54, 0.89], ["O", -3.16, 0.03, -0.44], ["Ta", 0.03, -3.08, 0.88], ["Ta", 2.68, 1.51, 0.89], ["O", 1.66, 2.76, -0.43], ["O", 1.61, -2.81, -0.46]]}}}, "notes": {"on all the methods": ["Charges from +1 to −1 were calculated, in a supercell of 80 atoms whose images lie 10.3 Å apart. There, at one mean-value k-point, away from Γ, VASP relaxed 16 defect structures with PBEsol, and then, with r²SCAN, the best at each charge that the defect held. A relaxation stops, often at its first step in the second functional, once it is predicted to gain under 4 meV more in the first or 8 meV in the second (16 after its first step), and that gain is counted. One that runs out of steps may have up to 50 meV left. The size correction (after Kumagai and Oba) uses a static permittivity of 34 to 39 by axis. Of the structures in PBEsol, 4 began from random distortions, at a charge of +1. Where PBEsol left other forms near the best there, the lowest few were relaxed in r²SCAN too. That stage found no clearly lower state that is counted.", "At a charge of −1 the extra electrons spread widely from each of the search's usual starting structures that settled in PBEsol, whose conduction band lies too low. So four distorted starting structures were relaxed again at a k-point where that band lies 0.28 eV higher. None gave a settled structure with those electrons localised in the gap. A DX centre isn't ruled out.", "Only the nearest neighbours are listed, so longer bonds may be left out.", "Every value leaves out spin–orbit coupling, which in r²SCAN narrows the host's gap by 0.12 eV (3%).", "The host was relaxed with its symmetry kept. On a coarser k-mesh that both codes took, VASP's gap with the supercell's PAW files differs from our DFT code's in HSE06 by −0.098 eV (−1.8%), and in DD-RSH-CAM by −0.198 eV (−3.0%). The conduction-band bottom is set by our DFT code's gap, so depths below it from VASP's cells would change by as much against VASP's own.", "DD-RSH-CAM's share of exact exchange comes from the electronic permittivity in r²SCAN, and wasn't made self-consistent. Fitted to the screening in the random-phase approximation on r²SCAN's bands, its inverse range is 1.42 Å⁻¹.", "The search can still miss a lower structure. In 91 settled defects of a random sample, twelve further random starting structures at each charge that they held lowered the least energy at some Fermi level by over 0.1 eV in 11, in r²SCAN's first supercell. The median of those falls was 0.4 eV (17% of the gap), and the largest 1.9 eV. Counting unstable charges too, 27 of 424 states fell by over 0.1 eV. This record's values include no such further random structures.", "To scale any error here, 0.1 eV is 1.8% of this crystal's gap in HSE06. The tests and other runs of ours that the methods' notes cite mostly used earlier builds of the programs."], "on r²SCAN": ["Aligned by the mean electrostatic potential, HSE06's valence-band top lies 0.72 eV below r²SCAN's, and its conduction-band bottom 0.38 eV above r²SCAN's, whose gap is 4.33 eV with the supercell's settings. Unless it is said below, a deep level stays put while those edges move, so its depth changes by that edge's shift.", "With r²SCAN, VASP also ran the states that are stable or nearly so in a larger supercell, of 190 atoms whose images lie 13.7 Å apart, but at a charge of 0, a carrier that was held in the first cell didn't stay localised there by our test, which can be too strict. So they all keep the first cell's energies, of which that state's is less sure than usual. In the larger cell the trapped electron kept 21% of its orbital on its leading atom, against 52% in the first. So it isn't settled that the electron traps itself, and its trapped structure may come from the first cell's small size.", "It isn't known whether the defect can turn negative.", "At a charge of +1, it has 6 O at 2.15 to 2.47 Å, where Li had 6 O at 2.04 to 2.28 Å, and lies 0.3 Å off the site. At a charge of 0 the defect has the localised electron. 52% of its orbital is on one Ta, with 28% in all on four more Ta nearby. The first Ta's 6 bonds to O, of 1.90 to 2.10 Å, lengthen by between 0.00 and 0.09 Å.", "The following capture's numbers are only for information, and aren't settled, since the energy of one of its two charges isn't. At a charge of 0 the defect can capture a hole from the valence-band top, which frees 5.26 eV. The atoms then move, by 1.9 amu^½ Å in mass-weighted distance, and give 0.81 eV to phonons, so the emission peaks at 4.45 eV. Of that relaxation, 0.33 eV is the correction for the cell's size, mostly for the ions' polarisation beyond it. The motion and its forces are only those within the cell. By the forces that set off that motion, the phonons' mean energy is 84 meV, and so the Huang–Rhys factor is 9.7. That makes the band 0.61 eV wide at half its height in the cold, and 0.64 eV at 300 K. The two states' parabolas cross 6.1 eV up, which is the classical barrier to capture without light. Any error in HSE06's gap passes into these energies.", "At a charge of 0 the electron was trapped only in the first supercell, so it may be shallow, and that charge's energy and levels aren't settled.", "These numbers aren't settled, and are only for information. With the Fermi level at the valence-band top, the formation energy came out at 2.25 eV at a charge of 0. A localised carrier's energy is from an orbital of the distorted cell without it, and moves with its band edge from r²SCAN to HSE06. Counted from the valence-band top, the runs put the level (+1/0) at 5.26 eV.", "O₂ is taken as no richer than at 1000 K and 1 bar, and all else is at 0 K. With the Fermi level less than 3.02 eV above the valence-band top its energy is below zero, so it would form until it had pushed the Fermi level back.", "In such a compound of Ta, HSE06's gap may be too wide as well as too narrow, and the levels' depths err with it. The edges' error also passes into the formation energies of charged states, and of those with a shallow or localised carrier.", "The chemical potentials rest on energies at 0 K in r²SCAN, by our DFT code, of the elements, the host and any competing phases, each relaxed within its symmetry and searched for lower magnetic states in small cells. Those phases were picked from lists of known and predicted crystals by earlier calculations and learned potentials' estimates, so one may have been missed. Unmeasured cells that seem to be only the host with a little of the guest weren't counted.", "The potentials depend on a compound of which our lists have no measured structure. If it isn't really so stable, the defect would usually cost less."], "on HSE06": ["Our DFT code then relaxed the perfect cell and two of the defect's structures in HSE06, on the same lattice. The perfect cell's atoms moved by up to 0.02 Å, which gained 0.08 eV, and the defect's structures were given the same moves beforehand. The valence-band top and the gap of 5.43 eV are HSE06's by our DFT code for the crystal's own cell, whose atoms were relaxed likewise, but on a k-mesh and with its symmetry kept. That narrowed the gap by 0.01 eV.", "At each structure's end our DFT code searched for a lower electronic state, with the net spin free. The atoms were held in that search, so it can miss a state that is lower only once they have moved. For the states that count it found none more than 0.03 eV lower.", "With r²SCAN, VASP also ran the states that are stable or nearly so in a larger supercell, of 190 atoms whose images lie 13.7 Å apart, but at a charge of 0, a carrier that was held in the first cell didn't stay localised there by our test, which can be too strict. So they all keep the first cell's energies, of which that state's is less sure than usual.", "As the Fermi level rises through the gap, the defect's charge goes from +1 to 0. (+1/0) is shallow: no deeper state of its electron was found, and a hydrogen-like model with a calculated band mass of 1.6 free-electron masses binds it by roughly 0.016 eV. No negative state was found to be stable in the gap (but no starting structure put a second electron into the first one's distortion).", "Counting from the valence-band top, the study from r²SCAN's energies, in HSE06's gap of 5.44 eV on r²SCAN's structure, has (+1/0) at 5.26 eV. That study's energy at a charge of 0 isn't plain r²SCAN's, whose self-interaction tends to spread a carrier. The trapped electron's energy is taken from its orbital, as calculated in the same structure without that carrier. Not all of that study's levels are settled.", "At a charge of +1, it has 6 O at 2.13 to 2.47 Å, where Li had 6 O at 2.05 to 2.29 Å, and lies 0.3 Å off the site.", "In HSE06 some of the charge is in a band at a charge of 0, so that state is left out.", "The defect's own relaxation in HSE06 gained 0.02 eV at +1.", "These further numbers aren't settled. A state at a charge of 0 isn't counted, since some of the charge is in a band. If it is counted, then by HSE06's own states, at +1 and 0, (+1/0) lies 0.17 eV below the conduction-band bottom. The energy of so spread an electron depends on the cell. At its one k-point, the perfect crystal's lowest empty level lies 0.20 eV above the conduction-band bottom, and the electron gains up to 0.16 eV by exchange with itself.", "A shallow level's depth isn't the hybrid's own, since the model takes the mass and permittivity that the study in r²SCAN used. In such a compound of Ta, HSE06's gap may be too wide as well as too narrow, and the levels' depths err with it."], "on DD-RSH-CAM": ["Our DFT code then relaxed the perfect cell and two of the defect's structures in DD-RSH-CAM, on the same lattice. The perfect cell's atoms moved by up to 0.04 Å, which gained 0.30 eV, and the defect's structures were given the same moves beforehand. The valence-band top and the gap of 6.54 eV are DD-RSH-CAM's by our DFT code for the crystal's own cell, whose atoms were relaxed likewise, but on a k-mesh and with its symmetry kept. That narrowed the gap by 0.01 eV. DD-RSH-CAM's share of exact exchange falls from 100% at short range to 22% at long range, which is the inverse of the crystal's electronic permittivity, and is half way between at 0.3 Å. Where a band edge is made of d levels whose shell isn't full, DD-RSH-CAM's gap can be far too wide: by 1 to 3 eV in the monoxides from MnO to NiO (Liu et al., 2020, J. Phys.: Condens. Matter 32, 015502). In our tests it is 0.7 eV too wide in TiO₂, whose shell is empty, and in LiCoO₂, whose cobalt has no moment, it is 6.5 eV where HSE06 gives 4.2.", "At each structure's end our DFT code searched for a lower electronic state, with the net spin free. The atoms were held in that search, so it can miss a state that is lower only once they have moved. For the states that count it found none more than 0.03 eV lower.", "With r²SCAN, VASP also ran the states that are stable or nearly so in a larger supercell, of 190 atoms whose images lie 13.7 Å apart, but at a charge of 0, a carrier that was held in the first cell didn't stay localised there by our test, which can be too strict. So they all keep the first cell's energies, of which that state's is less sure than usual.", "No negative state was found to be stable in the gap (but no starting structure put a second electron into the first one's distortion).", "Counting from the valence-band top, the study from r²SCAN's energies, in HSE06's gap of 5.4 eV, has (+1/0) at 5.26 eV. That puts (+1/0) 0.17 eV below HSE06's conduction-band bottom. That study's energy at a charge of 0 isn't plain r²SCAN's, whose self-interaction tends to spread a carrier. The trapped electron's energy is taken from its orbital, as calculated in the same structure without that carrier. Not all of that study's levels are settled.", "At a charge of +1, it has 6 O at 2.15 to 2.46 Å, where Li had 6 O at 2.06 to 2.29 Å. At a charge of 0, with one unpaired electron and 57% of the atoms' spin on one Ta, it has 6 O at 2.15 to 2.47 Å, where Li had 6 O at 2.06 to 2.29 Å.", "The defect's own relaxation in DD-RSH-CAM gained 0.05 eV at +1 and 0.08 eV at 0.", "Of that relaxation, 0.31 eV is the correction for the cell's size, mostly for the ions' polarisation beyond it. The motion and its forces are only those within the cell. By the forces that set off that motion, the phonons' mean energy is 93 meV, and so the Huang–Rhys factor is 8.8. That makes the band 0.65 eV wide at half its height in the cold, and 0.67 eV at 300 K. The two states' parabolas cross 9.0 eV up, which is the classical barrier to capture without light. Any error in DD-RSH-CAM's gap passes into these energies. Stiff modes rule the phonons' mean energy, so the Huang–Rhys factor is a lower bound. This hybrid's light, as it's calculated here, wasn't checked against measurement. In r²SCAN a carrier at a charge of 0 didn't stay localised in the larger supercell. The hybrid wasn't run there, so the first cell's small size may be what holds its own, and this capture's numbers are less sure."]}, "run_times": ["HSE06 single point, with a search for lower states, in our DFT code (80 atoms): 482 s on 8 vCPUs (AMD EPYC).", "HSE06 relaxation, with a search for lower states, in our DFT code, 3 runs (80 atoms): 239 to 3,782 s each on 8 vCPUs (AMD EPYC, Intel Xeon).", "HSE06 band edges of the host in our DFT code (10 atoms): 16 s on 16 vCPUs (AMD EPYC).", "HSE06 relaxation of the host's own cell in our DFT code (10 atoms): 72 s on 8 vCPUs (Intel Xeon).", "HSE06 band edges of the host in our DFT code (10 atoms): 183 s on 8 vCPUs (Intel Xeon).", "DD-RSH-CAM single point, with a search for lower states, in our DFT code, 2 runs (80 atoms): 233 to 613 s each on 8 vCPUs (AMD EPYC).", "DD-RSH-CAM relaxation, with a search for lower states, in our DFT code, 3 runs (80 atoms): 610 to 4,106 s each on 8 vCPUs (AMD EPYC, Intel Xeon).", "DD-RSH-CAM band edges of the host in our DFT code (10 atoms): 32 s on 16 vCPUs (AMD EPYC).", "DD-RSH-CAM relaxation of the host's own cell in our DFT code (10 atoms): 115 s on 8 vCPUs (AMD EPYC).", "DD-RSH-CAM band edges of the host in our DFT code (10 atoms): 120 s on 8 vCPUs (AMD EPYC).", "HSE06 single point of a reference in our DFT code, 2 runs (1 to 2 atoms): 10 to 36 s each on 8 vCPUs (AMD EPYC).", "r²SCAN single point, with a search for lower states, in our DFT code, 3 runs (80 atoms): 52 to 82 s each on 8 vCPUs (AMD EPYC, Intel Xeon).", "r²SCAN single point of a reference in our DFT code, 2 runs (1 to 2 atoms): 3 s each on 8 vCPUs (AMD EPYC)."]}